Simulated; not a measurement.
{"formula": "Cs2Mo3O(PO4)(P2O7)2", "space_group": "P2_1/m", "property": "electric field gradients and quadrupole couplings", "method": {"name": "r²SCAN+U (U = 2.7 eV on Mo)", "program": "dft", "known_error": "In our tests on 74 crystals, none a known magnet or with a U, 83 quadrupole couplings lay typically 10% from the measured ones, but small ones can be far off, and in four salts with nearly degenerate d orbitals Fe's Mössbauer splittings were mostly 1.6 to 3 times too large."}, "notes": ["The gradients are for atoms at rest. Vzz is the tensor's principal value of largest size. A coupling is the size of eQVzz/h, for the isotope's tabulated quadrupole moment Q (Stone, IAEA, INDC(NDS)-0833, 2021). A site's number counts its element's sites in the structure's order.", "The gradients are those of the magnetic state, whose order, uneven filling of the orbitals or slight distortion can give a site a gradient or an asymmetry that the structure's symmetry forbids. Where it makes a site's atoms differ, the largest is given. An NQR line leaves out the hyperfine field of that order, which would split it.", "The remaining notes are on the crystal's structure and ground state.", "The gap in r²SCAN+U may be too narrow, but a U on Mo or W can also open a gap in a crystal that is really a metal.", "r²SCAN+U can choose the wrong magnetic order, or give one to a crystal that really has none."], "caution": "Some of these results are doubtful; see the notes after them.", "structure": {"cell": {"a": 6.503, "b": 14.585, "c": 9.788, "beta": 105.45}, "sites": [["Cs", "2a", 0, 0, 0], ["Cs", "2e", 0.0474, 0.25, 0.3643], ["Mo", "2e", 0.3745, 0.25, 0.0335], ["Mo", "4f", 0.2818, 0.6266, 0.3569], ["P", "2e", 0.8331, 0.25, 0.9466], ["P", "4f", 0.2661, 0.1017, 0.7349], ["P", "4f", 0.4917, 0.5663, 0.7101], ["O", "2e", 0.06, 0.25, 0.0429], ["O", "2e", 0.6964, 0.25, 0.051], ["O", "2e", 0.7362, 0.25, 0.605], ["O", "4f", 0.0328, 0.0957, 0.6519], ["O", "4f", 0.2096, 0.6629, 0.1465], ["O", "4f", 0.2991, 0.1492, 0.8745], ["O", "4f", 0.3176, 0.0073, 0.3005], ["O", "4f", 0.3454, 0.5023, 0.7805], ["O", "4f", 0.3485, 0.5928, 0.567], ["O", "4f", 0.3955, 0.1363, 0.6359], ["O", "4f", 0.4341, 0.1459, 0.1934]], "relaxed_in": "r²SCAN+U (U = 2.7 eV on Mo)", "starting_structure": "a calculated one from the Materials Project"}, "values": {"sites": {"Cs1": {"Vzz_1e21_V_per_m2": -14.0, "asymmetry": 0.53, "isotope": "133Cs", "quadrupole_coupling_size_MHz": 1.16, "highest_NQR_line_MHz": 0.242}, "Cs2": {"Vzz_1e21_V_per_m2": -6.66, "asymmetry": 0.4, "isotope": "133Cs", "quadrupole_coupling_size_MHz": 0.553, "highest_NQR_line_MHz": 0.116}, "Mo1": {"Vzz_1e21_V_per_m2": -9.78, "asymmetry": 0.02, "isotope": "95Mo", "quadrupole_coupling_size_MHz": 5.2, "highest_NQR_line_MHz": 1.56}, "Mo2": {"Vzz_1e21_V_per_m2": -4.36, "asymmetry": 0.81, "isotope": "95Mo", "quadrupole_coupling_size_MHz": 2.32, "highest_NQR_line_MHz": 0.634}, "P1": {"Vzz_1e21_V_per_m2": 1.45, "asymmetry": 0.68}, "P2": {"Vzz_1e21_V_per_m2": 5.19, "asymmetry": 0.16}, "P3": {"Vzz_1e21_V_per_m2": 4.75, "asymmetry": 0.4}, "O1": {"Vzz_1e21_V_per_m2": 9.37, "asymmetry": 0.12, "Vzz_axis": "towards a neighbouring P", "isotope": "17O", "quadrupole_coupling_size_MHz": 5.8, "highest_NQR_line_MHz": 1.73}, "O2": {"Vzz_1e21_V_per_m2": 9.03, "asymmetry": 0.29, "Vzz_axis": "towards a neighbouring P", "isotope": "17O", "quadrupole_coupling_size_MHz": 5.59, "highest_NQR_line_MHz": 1.65}, "O3": {"Vzz_1e21_V_per_m2": 1.79, "asymmetry": 0.85, "Vzz_axis": "along a", "isotope": "17O", "quadrupole_coupling_size_MHz": 1.11, "highest_NQR_line_MHz": 0.301}, "O4": {"Vzz_1e21_V_per_m2": 10.5, "asymmetry": 0.1, "Vzz_axis": "towards a neighbouring P", "isotope": "17O", "quadrupole_coupling_size_MHz": 6.51, "highest_NQR_line_MHz": 1.95}, "O5": {"Vzz_1e21_V_per_m2": 10.5, "asymmetry": 0.24, "Vzz_axis": "towards a neighbouring P", "isotope": "17O", "quadrupole_coupling_size_MHz": 6.48, "highest_NQR_line_MHz": 1.92}, "O6": {"Vzz_1e21_V_per_m2": 10.5, "asymmetry": 0.19, "Vzz_axis": "towards a neighbouring P", "isotope": "17O", "quadrupole_coupling_size_MHz": 6.5, "highest_NQR_line_MHz": 1.94}, "O7": {"Vzz_1e21_V_per_m2": 9.19, "asymmetry": 0.21, "Vzz_axis": "towards a neighbouring P", "isotope": "17O", "quadrupole_coupling_size_MHz": 5.69, "highest_NQR_line_MHz": 1.69}, "O8": {"Vzz_1e21_V_per_m2": 12.9, "asymmetry": 0.55, "Vzz_axis": "at 27° to its shortest bond (to P)", "isotope": "17O", "quadrupole_coupling_size_MHz": 8.0, "highest_NQR_line_MHz": 2.28}, "O9": {"Vzz_1e21_V_per_m2": 10.4, "asymmetry": 0.1, "Vzz_axis": "towards a neighbouring P", "isotope": "17O", "quadrupole_coupling_size_MHz": 6.43, "highest_NQR_line_MHz": 1.93}, "O10": {"Vzz_1e21_V_per_m2": 9.95, "asymmetry": 0.35, "Vzz_axis": "towards a neighbouring P", "isotope": "17O", "quadrupole_coupling_size_MHz": 6.16, "highest_NQR_line_MHz": 1.8}, "O11": {"Vzz_1e21_V_per_m2": 10.3, "asymmetry": 0.14, "Vzz_axis": "towards a neighbouring P", "isotope": "17O", "quadrupole_coupling_size_MHz": 6.4, "highest_NQR_line_MHz": 1.91}}}, "ground_state": {"method": "r²SCAN+U", "program": "dft", "energy_above_hull_meV_per_atom": 6, "magnetic_order": "antiferromagnetic"}, "notes_on_the_results": {"notes": ["By Löwdin's projections, O4's p orbital along the axis of Vzz holds 1.53 electrons, and the two across it 1.78 each on average; O6's p orbital along the axis of Vzz holds 1.54 electrons, and the two across it 1.79 each on average; O8's p orbital along the axis of Vzz holds 1.48 electrons, and the two across it 1.80 each on average. These counts move charge from anions to cations, so they compare only between sites with like neighbours, and to about 0.03 electron. In our tests such counts followed large changes of a gradient, but not always those of about 10%.", "Where the asymmetry is near 1, Vzz's sign and axis say little.", "The remaining notes are on the crystal's structure and ground state.", "The electrons with a U may settle in several states, and this is the lowest that a search found in this cell."]}, "run_times": {"this_property": ["r²SCAN+U single point with electric field gradients (116 atoms, 24 k-points, spin-polarised): 8.0 min on 16 vCPUs (AMD EPYC).", "r²SCAN+U single point (116 atoms, 24 k-points, spin-polarised): 5.5 min on 32 vCPUs (AMD EPYC).", "Together these used 5.0 vCPU-hours."]}}